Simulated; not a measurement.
{"formula": "MgPtAuZn", "space_group": "I-4m2", "property": "optical response and colour of a metal", "method": {"name": "r²SCAN", "program": "dft", "known_error": "In our tests on 21 metals, its reflectance near 633 nm missed the measured one by 4 percentage points in the median, but by 19 to 28 in copper, TiN and AuAl₂, and in an earlier test by 38 in VN."}, "notes": ["The spectrum is that of independent particles, without local fields or spin–orbit coupling. The free electrons' damping isn't calculated, but taken as 0.1 eV. The transitions between bands are smeared by 0.1 eV, and their lifetimes, which would smooth peaks and dips, are left out.", "A reflectance is a flat surface's at normal incidence, and the colour is that of its mirror reflection in daylight. They and ε are means over polarisations. The film is free-standing and has that mean ε, and the sunlight is AM1.5G. The sphere is far smaller than the wavelength, and a value for a range is a mean over photon energy.", "r²SCAN puts the filled d bands of Au too high, so any transitions from them begin too low, in a true metal by some tenths of an eV.", "The lowest plasmon is taken as the first energy at which ε₁ rises through zero with an ε₂ under 2, or under 5 if that zero is sharp."], "structure": {"cell": {"a": 4.085, "c": 7.424}, "sites": [["Mg", "2a", 0, 0, 0], ["Pt", "2c", 0, 0.5, 0.25], ["Au", "2d", 0, 0.5, 0.75], ["Zn", "2b", 0, 0, 0.5]], "relaxed_in": "r²SCAN", "starting_structure": "a calculated one from the Alexandria database"}, "values": {"unscreened_plasma_energy_of_free_electrons_eV": 7.46, "least_unscreened_plasma_energy_over_polarisations_eV": 6.75, "polarisation_of_plasmon_and_onset": "along c", "lowest_plasmon_eV": null, "interband_onset_eV": null, "reflectance_percent": {"450 nm": 54, "550 nm": 55, "633 nm": 68, "650 nm": 69}, "permittivity_at_633_nm": {"ε1": -9.8, "ε2": 11}, "interband_ε2": {"0.5 eV": 47, "0.75 eV": 37, "1 eV": 19, "1.25 eV": 14, "1.5 eV": 13, "2 eV": 9.7, "3 eV": 9.9, "5 eV": 5.1}, "plasmonic_quality_−ε1/ε2_at_633_nm": 0.92, "colour_CIELAB": {"L*": 81, "a*": 6, "b*": 4, "C*": 8}, "sunlight_absorbed_by_an_opaque_piece_percent": 28, "daylight_through_a_10_nm_film_percent": 35, "width_of_hyperbolic_range_eV": 0.0, "absorption_of_a_small_sphere_in_water_um2_per_um3": {"400 to 700 nm": 22, "700 to 1350 nm": 3.7}, "mean_interband_ε2_from_800_to_2500_nm": 25}, "ground_state": {"method": "r²SCAN", "program": "dft", "energy_above_hull_meV_per_atom": 50, "magnetic_order": "none"}, "notes_on_the_results": {"notes": ["The free electrons' plasma energy is 7.46 eV (6.8 across c and 8.7 along c). The plasmon is given for light polarised along c, where the crystal conducts best. That polarisation's ε₁ first rises through zero at 8.80 eV, but with an ε₂ of 2.5 that is too damped to count as a plasmon. With such a loss a zero counts only if its width is under a fifth of its energy, and this one's width is 4.95 eV. That polarisation has no plasmon up to 24 eV.", "For light polarised along c, the ε₂ of the transitions between bands is already over 1 at 0.3 eV, the lowest energy that is looked at, so no onset is given.", "At 633 nm, by axis, ε is −7.4 + 12i across c and −15 + 6.9i along c. Depending on the polarisation, it reflects 61% across c and 81% along c, a contrast of 20 points.", "The absorption of a small sphere of it in water has no strong, clear peak between 0.5 and 5 eV, but rises to 88 μm² per μm³ by 5 eV. The sphere's plasmon needs ε₁ near −3.5 and a small ε₂."]}, "run_times": {"this_property": ["r²SCAN single point with independent-particle optics (4 atoms, 972 k-points, 486-point k-mesh for the optics, 56 bands, k·p interpolation between the k-points): 41 s on 4 vCPUs (AMD EPYC)."]}}